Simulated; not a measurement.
{"formula": "Cu2CdGeSe4", "space_group": "I-42m", "property": "refractive index and optical absorption", "method": {"name": "r²SCAN by independent particles, moved to HSE06's gap, without excitons, local fields, phonons or spin–orbit coupling", "program": "dft", "known_error": "In our tests on 54 crystals with direct gaps over 1.2 eV, it missed the refractive index measured below the gap by 3% on average, while Abbe numbers were about a quarter too high, and absorption near the edge was often only half the measured."}, "notes": ["The onsets share the error of HSE06's gap. In our tests on 80 compounds of Cu or Ag, HSE06 missed the measured gap by 0.35 eV on average, and was usually too narrow.", "The remaining notes are on the crystal's structure and ground state.", "r²SCAN puts Cu's and Ag's filled d levels too high, so such a compound's gap is typically 0.6 to 1.1 eV too narrow, and can close."], "caution": "Some of these results are doubtful; see the notes after them.", "structure": {"cell": {"a": 5.774, "c": 11.083}, "sites": [["Cu", "4d", 0, 0.5, 0.25], ["Cd", "2a", 0, 0, 0], ["Ge", "2b", 0, 0, 0.5], ["Se", "8i", 0.2306, 0.2306, 0.3647]], "relaxed_in": "r²SCAN", "starting_structure": "a calculated one from the Materials Project"}, "values": {"refractive_index_at_long_wavelengths": 3.12, "electronic_permittivity": 9.75, "refractive_index_at_589_nm": 3.6, "refractive_index_at_589_nm_by_polarisation": {"across c": 3.54, "along c": 3.74}, "birefringence_at_long_wavelengths": 0.176, "birefringence_at_589_nm": 0.2, "abbe_number": null, "onset_of_direct_absorption_at_1_per_μm_eV": 0.86, "onset_above_band_gap_eV": 0.01, "onset_of_direct_absorption_at_10_per_μm_eV": 1.81, "direct_absorption_at_589_nm_per_μm": 19, "efficiency_of_an_ideal_solar_cell_0.5_μm_thick_by_direct_absorption_percent": 27.0}, "measured": ["The measured optical gap is 1.2 eV, taken as a direct gap, at 300 K, from a Tauc plot of absorption, on a single crystal, taken here to be of the form with space group I-42m (Brik et al., arXiv:1311.6753, 2013).", "A measured optical gap includes the effect of vibrations, which usually narrow it, by as much as 1 eV in the widest gaps. The exciton's binding lowers it too, and only some calculations include that. It can lie above a calculated one where the gap is indirect or forbidden, or where it is read from a Tauc plot, which depends on the kind of transition that is assumed."], "ground_state": {"method": "r²SCAN", "program": "dft", "energy_above_hull_meV_per_atom": 3, "magnetic_order": "none"}, "notes_on_the_results": {"notes": ["Every transition is moved up by 0.69 eV, which makes the least direct gap 0.85 eV, as in HSE06. That is also its band gap.", "The transition across r²SCAN's least direct gap, at Γ, is allowed: its Kane energy 2|p|²/m is 5.2 eV, as a mean over polarisations (4.7 across c and 6.3 along c). That is summed over the 3 transitions within about 0.03 eV of the lowest.", "The polarisations' onsets lie close together: their spread, from where one reaches 1 per μm to where all do, is 0.01 eV.", "Up to 8 eV, the mean ε₂, smoothed, has peaks of 7.9 at 2.3 eV, 9.7 at 4.8 eV, 8.9 at 6.1 eV and 8.5 at 7.5 eV.", "Light of 589 nm lies above the direct gap, so the index there is the real part of a complex one, which we haven't tested and which can change fast with the wavelength. The mean index doesn't rise from 656 nm to 486, where it is 3.41 and 2.69, so it has no Abbe number.", "Sunlight (AM1.5G) offers 52.3 mA/cm² above the band gap of 0.85 eV, of which a film 500 nm thick on a mirror, with no reflection at its front, absorbs 51.9. With only the radiative loss of a perfect absorber with that gap, a film's efficiency would be 27.0%. That is as uncertain as the absorption near the edge.", "The shift exceeds the gap that it corrects, so the strength of the absorption near the edge is uncertain.", "Spin–orbit coupling, which is left out, narrows the least direct gap by 0.07 eV, and may move the onsets by as much.", "The remaining notes are on the crystal's structure and ground state.", "Learned potentials relaxed some other structures of this formula and put them higher, and DFT didn't calculate them, so one may still be lower."]}, "run_times": {"this_property": ["HSE06 single point with band energies, 2 runs (8 atoms, 75 k-points): 29 s (bands at 1 k-point) and 59 s (bands at 3 k-points) on 16 vCPUs (AMD EPYC).", "HSE06 single point (8 atoms, 75 k-points): 38 s on 16 vCPUs (AMD EPYC).", "r²SCAN single point with independent-particle optics, 2 runs (8 atoms, 200 k-points): 26 s (1 k-point for the optics, 11 empty bands) and 5.8 min (35 empty bands) on 4 vCPUs.", "Together these used 59 vCPU-minutes."]}}